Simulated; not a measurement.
{"material": "amorphous Si₂₆As₁₄Te₄₈S₁₂", "nominal_atomic_percent": {"As": 14.0, "S": 12.0, "Si": 26.0, "Te": 48.0}, "how_its_cells_were_made": "A learned potential (a NEP) cooled 6 melts of about 100 atoms (starting temperature 1200 K) at 0.7 K/ps, under 0.3 GPa, and another, PET-MAD, annealed them. VASP, in r²SCAN+rVV10 without spin, then relaxed each glass's atoms and volume at 0 K. The melts were cooled under a load, which was chosen to bring six trial glasses near their measured densities. So fast a quench leaves more disorder than a real glass has, and the composition may really crystallise or unmix.", "cell": "Number 4 of 6. One cell's values scatter about the glass's.", "atoms_in_the_cell": {"As": 14, "S": 12, "Si": 26, "Te": 48}, "structure": {"method": "A learned potential's quench, last relaxed in r²SCAN+rVV10 by our DFT code.", "cubic_cell_side_angstrom": 14.833, "positions_angstrom": {"As": [[3.64, 12.02, 6.62], [10.78, 2.49, 14.17], [10.51, 4.52, 8.12], [14.59, 4.95, 8.67], [9.75, 1.8, 10.52], [12.97, 1.52, 8.51], [10.04, 3.65, 12.1], [0.4, 13.38, 8.05], [5.28, 2.02, 8.95], [11.0, 1.35, 7.02], [8.4, 7.79, 3.21], [2.63, 2.06, 3.16], [1.32, 13.92, 5.79], [9.11, 13.07, 7.39]], "S": [[11.34, 8.41, 1.39], [13.34, 11.46, 0.93], [3.65, 5.49, 8.85], [3.7, 13.62, 3.66], [13.13, 4.42, 5.42], [1.55, 1.04, 14.49], [1.83, 12.7, 0.95], [7.6, 11.34, 4.45], [5.2, 11.55, 1.69], [6.34, 11.77, 9.4], [4.68, 6.0, 12.27], [4.13, 13.74, 13.39]], "Si": [[14.32, 6.91, 10.05], [12.57, 3.8, 9.12], [12.96, 9.42, 0.37], [7.93, 11.15, 8.08], [11.25, 3.57, 6.11], [7.75, 9.04, 10.89], [4.33, 4.33, 0.72], [3.05, 5.65, 10.9], [5.05, 9.75, 0.57], [12.3, 3.89, 11.41], [1.35, 2.58, 1.15], [3.3, 3.37, 9.04], [9.47, 12.09, 5.22], [4.1, 0.37, 2.27], [5.17, 13.09, 8.11], [12.13, 14.55, 5.72], [13.35, 11.85, 13.63], [13.5, 6.01, 6.89], [11.94, 0.77, 10.51], [10.09, 9.52, 2.79], [6.29, 6.15, 10.83], [7.07, 10.09, 6.14], [3.23, 11.95, 2.41], [7.15, 1.65, 0.43], [3.55, 0.39, 14.81], [2.6, 12.28, 13.85]], "Te": [[6.16, 6.09, 0.78], [11.27, 10.27, 4.9], [0.28, 7.88, 6.33], [0.62, 12.63, 12.33], [3.62, 14.48, 9.44], [1.94, 4.82, 0.06], [13.76, 2.41, 1.91], [13.4, 1.77, 12.33], [11.44, 13.4, 13.36], [9.52, 3.6, 4.27], [7.37, 11.06, 12.44], [11.32, 6.95, 7.7], [12.75, 12.64, 7.33], [8.09, 14.47, 14.14], [1.91, 10.26, 3.71], [13.18, 6.07, 12.22], [3.52, 9.97, 13.41], [2.15, 3.32, 11.28], [5.07, 2.38, 13.93], [9.14, 11.43, 1.34], [1.43, 6.25, 4.3], [6.58, 0.62, 2.66], [0.14, 7.98, 0.53], [4.63, 9.67, 6.0], [14.3, 0.76, 4.97], [0.11, 12.34, 4.09], [8.63, 3.64, 0.6], [7.66, 9.51, 14.71], [4.77, 2.13, 6.32], [12.66, 9.61, 12.71], [4.45, 3.92, 3.15], [12.45, 4.29, 0.39], [13.61, 9.08, 8.97], [1.7, 11.07, 8.16], [10.41, 14.01, 3.83], [11.8, 13.1, 10.59], [6.9, 14.37, 6.68], [5.8, 8.27, 9.5], [7.89, 0.26, 11.47], [10.35, 5.99, 3.19], [8.36, 6.96, 12.14], [1.66, 7.71, 11.06], [2.09, 2.69, 6.94], [14.09, 6.49, 2.69], [7.06, 4.1, 9.73], [7.93, 7.75, 5.79], [9.62, 9.83, 9.39], [4.41, 7.85, 2.08]]}}, "density": {"method": "The volume that VASP's r²SCAN+rVV10 gave after the learned potential's quench.", "known_error": "It was about 4% under the measured density in 32 chalcogenide glasses and films.", "g_per_cm3": 4.22}, "thermal_conductivity": {"method": "Calculated by the harmonic theory of Allen and Feldman, in r²SCAN+rVV10 without spin, by our plane-wave PAW DFT code. That relaxed the cell's atoms again at its volume, to 0.003 eV/Å, and found its force constants by perturbation theory, at 300 eV and Γ. They were interpolated to 4×4×4 wavevectors. The long-ranged forces of the Born charges are left out in this cell, where the filled and empty levels at that k-point, which may be a defect's, lie within 0.5 eV, and the levels there are smeared by 0.05 eV. A mode's diffusivity sums its couplings to the others by the heat flux, and we gave that sum's delta function a Gaussian's standard deviation of 0.44 meV, which is four spacings of the lower half of the modes. The modes have Bose–Einstein statistics, and the structure is frozen at every temperature. Anharmonicity, the long free paths of sound waves, any electrons' heat and a film's interfaces are left out.", "known_error": "It usually reads low, and it failed its check on changes. For about 35 chalcogenide glasses and films at room temperature, it gave a median of about 0.75 of the measured value, and 0.6 to 1.15 for eight in ten. Most bulk selenides read about 0.7, as did Ge₂Sb₂Te₅, the best-measured film, while one laboratory's films and two Te-rich glasses mostly read high. It followed the changes among bulk Ge–Ga–Se glasses, but among like tellurides it did worse than assuming none. Other temperatures are unchecked, and many such glasses soften or crystallise below 600 K.", "at_300_k_w_per_m_k": 0.106, "along_x_y_and_z_at_300_k_w_per_m_k": [0.109, 0.114, 0.0958], "by_temperature_w_per_m_k": {"100 K": 0.0982, "150 K": 0.102, "200 K": 0.104, "250 K": 0.106, "300 K": 0.106, "400 K": 0.107, "500 K": 0.107, "600 K": 0.107}}, "run_times": ["r²SCAN+rVV10 relaxation, perturbation theory and Allen–Feldman sums in our DFT code (100 atoms): 809 s on 16 vCPUs (AMD EPYC)."]}